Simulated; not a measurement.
{"formula": "Ba5Mn3O12F", "space_group": "P6_3/m", "property": "electric field gradients and quadrupole couplings", "method": {"name": "r²SCAN+U (U = 1.7 eV on Mn)", "program": "dft", "known_error": "In our tests on 74 crystals, none a known magnet or with a U, 83 quadrupole couplings lay typically 10% from the measured ones, but small ones can be far off, and in four salts with nearly degenerate d orbitals Fe's Mössbauer splittings were mostly 1.6 to 3 times too large."}, "notes": ["The gradients are for atoms at rest. Vzz is the tensor's principal value of largest size. A coupling is the size of eQVzz/h, for the isotope's tabulated quadrupole moment Q (Stone, IAEA, INDC(NDS)-0833, 2021). A site's number counts its element's sites in the structure's order.", "The gradients are those of the magnetic state, whose order, uneven filling of the orbitals or slight distortion can give a site a gradient or an asymmetry that the structure's symmetry forbids. Where it makes a site's atoms differ, the largest is given. An NQR line leaves out the hyperfine field of that order, which would split it.", "The remaining notes are on the crystal's structure and ground state.", "In our tests on oxides, the gap in r²SCAN with a U missed measured ones by 0.5 eV on average, and was about as often too wide as too narrow.", "r²SCAN+U can choose the wrong magnetic order, or give one to a crystal that really has none."], "caution": "The crystal's structure or ground state is in some doubt; see the notes after the results.", "values": {"sites": {"Ba1": {"Vzz_1e21_V_per_m2": -5.48, "asymmetry": 0.01, "isotope": "137Ba", "quadrupole_coupling_size_MHz": 31.3, "highest_NQR_line_MHz": 15.6}, "Ba2": {"Vzz_1e21_V_per_m2": 11.1, "asymmetry": 0.67, "isotope": "137Ba", "quadrupole_coupling_size_MHz": 63.6, "highest_NQR_line_MHz": 34.0}, "Mn": {"Vzz_1e21_V_per_m2": -0.94, "asymmetry": 0.29, "Vzz_axis": "at right angles to c", "isotope": "55Mn", "quadrupole_coupling_size_MHz": 7.46, "highest_NQR_line_MHz": 2.2}, "O1": {"Vzz_1e21_V_per_m2": 7.47, "asymmetry": 0.19, "isotope": "17O", "quadrupole_coupling_size_MHz": 4.62, "highest_NQR_line_MHz": 1.38}, "O2": {"Vzz_1e21_V_per_m2": 7.18, "asymmetry": 0.23, "isotope": "17O", "quadrupole_coupling_size_MHz": 4.44, "highest_NQR_line_MHz": 1.32}, "O3": {"Vzz_1e21_V_per_m2": 7.44, "asymmetry": 0.22, "isotope": "17O", "quadrupole_coupling_size_MHz": 4.61, "highest_NQR_line_MHz": 1.37}, "F": {"Vzz_1e21_V_per_m2": 2.41, "asymmetry": 0.0}}}, "structure": {"cell": {"a": 10.307, "c": 7.691}, "sites": [["Ba", "4f", "1/3", "2/3", 0.0026], ["Ba", "6h", 0.2383, 0.012, 0.25], ["Mn", "6h", 0.0281, 0.6261, 0.25], ["O", "6h", 0.1144, 0.5231, 0.25], ["O", "6h", 0.4773, 0.3166, 0.25], ["O", "12i", 0.0897, 0.7414, 0.0761], ["F", "2b", 0, 0, 0]], "relaxed_in": "r²SCAN+U (U = 1.7 eV on Mn)", "starting_structure": "a calculated one from the Materials Project"}, "ground_state": {"method": "r²SCAN+U", "program": "dft", "energy_above_hull_meV_per_atom": 15, "magnetic_order": "ferrimagnetic", "kind_of_order_is_decided_in_this_method": false}, "notes_on_the_results": {"notes": ["By Löwdin's projections, Mn's d orbitals hold 5.10 electrons, and dxy + dx²−y² − (dxz + dyz)/2 − dz² is +0.04, with z along the axis of Vzz. These counts move charge from anions to cations, so they compare only between sites with like neighbours, and to about 0.03 electron. A positive imbalance makes Vzz more positive, but uneven p orbitals, which aren't counted, often outweigh it.", "The remaining notes are on the crystal's structure and ground state.", "The crystal lies 15 meV per atom above another structure of this formula, one from the Materials Project in space group P6_3/m too but with its atoms arranged differently.", "The magnetic order is undecided, since the lowest states are too close to rank with confidence.", "The electrons with a U may settle in several states, and this is the lowest that a search found in this cell."]}, "run_times": {"this_property": ["r²SCAN+U single point with electric field gradients (42 atoms, 80 k-points, spin-polarised): 3.9 min on 16 vCPUs (AMD EPYC).", "r²SCAN+U single point (42 atoms, 80 k-points, spin-polarised): 4.4 min on 16 vCPUs (AMD EPYC).", "Together these used 2.2 vCPU-hours."]}}